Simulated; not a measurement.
{"formula": "Gd2PuO6", "space_group": "Immm", "property": "refractive index and optical absorption", "method": {"name": "r²SCAN by independent particles, moved to HSE06's gap, without excitons, local fields, phonons or spin–orbit coupling", "program": "dft", "known_error": "We have no test on magnets, and in our tests on 54 other crystals with direct gaps over 1.2 eV, it missed the refractive index measured below the gap by 3% on average."}, "notes": ["Spin–orbit coupling, which is left out, splits a partly filled f shell, and may change the gap and this spectrum markedly.", "The onsets share the error of HSE06's gap. We have no test on such magnets, and in our tests on four magnetic dioxides of actinides HSE06 missed the measured gap by 0.3 eV on average.", "Coordinates of k are in the reciprocal axes of the conventional cell.", "The remaining notes are on the crystal's structure and ground state.", "A partly filled 5f shell has several states in r²SCAN, and a calculation can end in one that is up to 0.1 eV per atom above the lowest, with another gap and another ranking of the magnetic orders.", "r²SCAN puts the filled 5f levels of plutonium too high and the empty ones too low, so the real gap may be much wider than r²SCAN's, as it was by 1.5 to 2 eV in our tests of three dioxides.", "r²SCAN can choose the wrong magnetic order, or give one to a crystal that really has none."], "caution": "Some of these results are doubtful; see the notes after them.", "structure": {"cell": {"a": 3.894, "b": 5.381, "c": 11.039}, "sites": [["Gd", "4i", 0, 0, 0.3365], ["Pu", "2a", 0, 0, 0], ["O", "4h", 0, 0.2714, 0.5], ["O", "8l", 0, 0.24, 0.1536]], "relaxed_in": "r²SCAN", "starting_structure": "a calculated one, made by putting other elements into a structure from the Materials Project or the Crystallography Open Database and relaxing it with the learned potential PET-OMat"}, "values": {"refractive_index_at_long_wavelengths": 2.56, "electronic_permittivity": 6.58, "refractive_index_at_589_nm": 3.04, "refractive_index_at_589_nm_by_polarisation": {"along a": 3.02, "along b": 2.67, "along c": 3.38}, "birefringence_at_long_wavelengths": 0.148, "birefringence_at_589_nm": 0.701, "abbe_number": null, "onset_of_direct_absorption_at_1_per_μm_eV": 1.66, "onset_above_band_gap_eV": 0.2, "onset_of_direct_absorption_at_10_per_μm_eV": 2.22, "direct_absorption_at_589_nm_per_μm": 3.0, "efficiency_of_an_ideal_solar_cell_0.5_μm_thick_by_direct_absorption_percent": 25.4}, "ground_state": {"method": "r²SCAN", "program": "dft", "energy_above_hull_meV_per_atom": 37, "magnetic_order": "ferromagnetic"}, "notes_on_the_results": {"notes": ["Every transition is moved up by 1.11 eV, which makes the least direct gap 1.56 eV, as in HSE06. The band gap in HSE06 is 1.46 eV, and without phonons nothing is absorbed between the two.", "The transition across r²SCAN's least direct gap, at a point near k = (0, 0.15, 1), is weak: its Kane energy 2|p|²/m is 0.01 eV, as a mean over polarisations (0.03 along a, 0.00 along b and 0.00 along c). No transition at that point up to 3.0 eV higher has a mean Kane energy of 1 eV.", "Some polarisation reaches 1 per μm at 1.57 eV, and at 1.83 eV all of them do, a spread of 0.25 eV. By axis, it is first reached at 1.57 eV along a, 1.73 eV along b and 1.83 eV along c.", "Up to 9 eV, the mean ε₂, smoothed by 0.1 eV, has peaks of 3.2 at 2.4 eV, 5.3 at 3.2 eV and 6.2 at 4.0 eV.", "Light of 589 nm lies above the direct gap, so the index there is the real part of a complex one, which we haven't tested and which can change fast with the wavelength. The mean index doesn't rise from 656 nm to 486, where it is 2.86 and 2.73, so it has no Abbe number.", "Sunlight (AM1.5G) offers 30.3 mA/cm² above the band gap of 1.46 eV, of which a film 500 nm thick on a mirror, with no reflection at its front, absorbs 23.8 by direct transitions. With only the radiative loss of a perfect absorber with that gap, a film's efficiency would be 25.4%. That is as uncertain as the absorption near the edge.", "The shift exceeds the gap that it corrects, so the strength of the absorption near the edge is uncertain. Where that absorption is strong, the index is uncertain too, even at long wavelengths. In a magnet one shift for all transitions is crude, and those within an ion's own shell, which colour many such crystals, are missing. With Pu, spin–orbit coupling could lower the edge by anything from almost nothing to about 1.2 eV, and no value from this spectrum is corrected for that. If p, d or f levels of Pu form a band edge, spin–orbit coupling mixes them, which can brighten a weak or forbidden transition, though not one that parity forbids, and can shrink the spread between polarisations. r²SCAN misplaces the f levels of Gd and Pu, so the transitions from or to them are unreliable.", "The remaining notes are on the crystal's structure and ground state.", "Another structure of this formula, one built by analogy with a form of Ce₂ThO₆, in space group P-3m1, lies 18 meV per atom below the crystal.", "The ground state's moments on plutonium are the spins alone, without the orbital moments that spin–orbit coupling brings. The real moments on plutonium, and their order, may be quite different, or they may vanish.", "The gap depends on the magnetic order: on the k-points of the final runs in r²SCAN, an order with opposed spins at +2.0 meV per Gd or Pu atom has a gap about 0.3 eV wider than the given order's."]}, "run_times": {"this_property": ["HSE06 single point with band energies, 2 runs (9 atoms, 72 k-points, bands at 5 k-points, spin-polarised): 2.1 to 2.2 min each on 16 vCPUs (AMD EPYC).", "PBEsol+U single point, 6 runs (9 atoms, 32 k-points, spin-polarised): 5 to 10 s each on 4 vCPUs (AMD EPYC), summing to 48 s.", "PBEsol+U search for the lowest filling of the orbitals (9 atoms, 32 k-points, spin-polarised, light settings): 43 s on 4 vCPUs (AMD EPYC).", "r²SCAN single point with independent-particle optics, 2 runs (9 atoms, 480 k-points, spin-polarised): 97 s (1 k-point for the optics, 47 empty bands) and 12 min (63 empty bands, k·p interpolation between the k-points) on 4 vCPUs (AMD EPYC).", "Together these used 2.2 vCPU-hours."]}}